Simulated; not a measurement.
{"step": "CH3CH(CH3)OH* → CH3CH(CH3)O* + H*", "face": "Ni(111)", "about": "Part of a network of reactions for the thermal atomic layer deposition of Ni on itself. The slab was cut from the crystal at rev-vdW-DF2's lattice (a = 3.497 Å), and is 6.1 Å thick, with its lowest 50% of atoms held. It's a magnet in rev-vdW-DF2, with up to 0.7 μB on an atom, and the learned potentials that proposed its structures take no spin. In rev-vdW-DF2's tests of this slab with Cl, CO and an adatom, a finer k-mesh than the energies' moved an energy of adsorption by up to 0.01 eV (0.8%), a wider cell (where the site was the same) by 0.007 eV (0.4%), and more held layers by 0.01 eV (0.6%), where the percentages are of those energies' mean size. r²SCAN+rVV10 makes the clean slab a stronger magnet than rev-vdW-DF2 does (0.81 μB an atom against 0.65), and can stand apart on it: counted from CH₄ and H₂, it puts a C atom 0.48 eV higher, against at most 0.13 on the pure metals without spin.", "method": "Plane-wave PAW DFT in our DFT code. rev-vdW-DF2 made the structures and vibrations, from starts that learned potentials proposed, and r²SCAN+rVV10, optB88-vdW and RPBE are single points on those structures. optB88-vdW is close kin to rev-vdW-DF2, so their agreement shows little, and RPBE has no dispersion, so it binds large fragments too weakly. A star marks what is adsorbed. Each fragment is alone in its cell on a clean face, where a film that grows is crowded and rough. Energies are electronic, with no zero-point energy unless they say so. The slab is Ni64, with its lowest 32 atoms held, in a cell of 0.85 nm² by 25 Å, with a dipole correction. Its k-mesh is 2×2 shifted for structures and 3×3 shifted for energies, which are extrapolated from a Gaussian smearing of 0.2 eV. Each energy had a search for lower electronic states. rev-vdW-DF2's also tested for a magnet, and the other methods have spin only where it found one. Wavenumbers are with the slab held still, so by the reduced mass the stretch of a bond to one of its atoms is too low, by up to about half where that atom is much the lighter. Reactants and products are each at their lowest found, and apart, from runs that aren't among those timed here. Free molecules and solids were relaxed in rev-vdW-DF2 too, in cells and meshes of their own, and each method has one cutoff for them and the slab. Atoms count as bonded within 1.22 times the sum of their covalent radii plus 0.1 Å, and hollows of different stacking aren't told apart.", "search": "The learned potential PET-MAD began 18 scans and 40 guesses with the bonds half made, and refined the lowest, which it also tried at 24 other places. Another learned potential climbed from 32 copies of the lowest tops. DFT tried 4 of the lowest paths, and a lower one may exist. Moves between sites and conformers are taken to be faster than the step. One calculator jumped between all these structures, which is the likely cause of any warning on its trajectory's energy.", "known_errors": ["Against 15 barriers of small molecules on Ru, Rh, Ir and NiAl, derived from measurements (three are those of functionals that match molecular beams, one of them RPBE), the mean absolute error was 0.41 eV (46% of the mean size) in rev-vdW-DF2, 0.50 (55%) in r²SCAN+rVV10, 0.35 (39%) in optB88-vdW and 0.16 (18%) in RPBE. On average rev-vdW-DF2 put the 7 from the gas 0.56 eV (77%) too low, the 5 splittings on the surface 0.29 eV (31%) too low and the 3 recombinations 0.28 eV (22%) too high. In rev-vdW-DF2, 29 differences between them of over 0.2 eV (0.87 on average) were 58% off, and 86% had the right sign. So rev-vdW-DF2 missed our pass mark (0.2 eV and 25%, with differences under 50% off and 85% right in sign). RPBE met it. Trends between faces are barely tested. No measured case had a halogen, a precursor or a large ligand, or was on Mo or a silicide.", "A random 162 steps were searched again on PET-MAD alone, about three times as hard and from another seed. In rev-vdW-DF2 its top was over 0.1 eV lower (about 14% of a typical barrier) in 24, and that much higher in 11. Only 10 of the lower ones were converged saddles that lead to the products, and those were at most 0.5 eV lower.", "As a test of the program alone, VASP made r²SCAN+rVV10 single points on the same structures for 1099 steps of smaller fragments without spin. Its barriers differed from our DFT code's by a mean 0.004 eV (0.6% of their mean size), and by at most 0.03."], "outcome": "The top is a saddle that was converged on DFT's forces, with a negative curvature along its mode. DFT relaxations from its two sides gave the structures before and after it. Those could stop at 0.05 eV/Å, so either may be a shelf and no true minimum.", "top_above_the_reactants_eV": {"rev-vdW-DF2": 0.85, "r²SCAN+rVV10": 0.76, "optB88-vdW": 0.89, "RPBE": 1.07, "range": "0.31 eV, 35% of their mean size (0.13 eV without RPBE)"}, "top_above_the_free_molecule_eV": {"rev-vdW-DF2": 0.13, "r²SCAN+rVV10": -0.14, "optB88-vdW": 0.09, "RPBE": 1.15, "range": "1.29 eV, 342% of their mean size (0.27 eV without RPBE)", "signs": "differ"}, "reaction_energy_eV": {"rev-vdW-DF2": -0.68, "r²SCAN+rVV10": -0.93, "optB88-vdW": -0.66, "RPBE": -0.32, "range": "0.61 eV, 94% of their mean size (0.27 eV without RPBE)", "signs": "agree"}, "rates": {"about": "By transition-state theory, at kT/h over the highest in free energy of the top and the two sides, with no tunnelling, diffusion or count of equivalent paths. Where two fragments meet, a constant is per site, and is to be multiplied by both coverages. The adsorbate's atoms vibrate harmonically on a rigid slab, with imaginary modes and those under 50 cm⁻¹ raised to that, which understates the entropy of what is loosely bound.", "°C": [200, 300, 400], "forward": {"rev-vdW-DF2_zero_point_change_to_the_top_eV": -0.2, "rev-vdW-DF2_prefactor_over_the_top_at_300_°C_per_s": "7.7e+12", "log10_rate_constant_per_s": {"rev-vdW-DF2": [5.9, 7.2, 8.1], "r²SCAN+rVV10": [6.9, 8.0, 8.8], "optB88-vdW": [5.5, 6.8, 7.8], "RPBE": [3.6, 5.3, 6.5], "range": [3.3, 2.7, 2.3], "range_without_RPBE": [1.4, 1.2, 1.0]}}, "backward": {"rev-vdW-DF2_zero_point_change_to_the_top_eV": -0.1, "rev-vdW-DF2_prefactor_over_the_top_at_300_°C_per_s": "6.4e+13", "log10_rate_constant_per_s": {"rev-vdW-DF2": [-1.6, 1.2, 3.2], "r²SCAN+rVV10": [-3.3, -0.2, 2.0], "optB88-vdW": [-1.8, 1.0, 3.0], "RPBE": [0.0, 2.5, 4.3], "range": [3.3, 2.7, 2.3], "range_without_RPBE": [1.7, 1.4, 1.2]}}, "from_the_gas": {"about": "Of an ideal gas that is trapped at every collision, and then either leaves or takes this step, on 15 sites a nm².", "collisions_per_site_and_s_at_10_Pa": [10000.0, 9500.0, 8700.0], "log10_chance_per_collision": {"rev-vdW-DF2": [-3.6, -3.5, -3.4], "r²SCAN+rVV10": [-0.8, -1.1, -1.3], "optB88-vdW": [-3.1, -3.1, -3.0], "RPBE": [-14.5, -12.5, -11.0], "range": [13.7, 11.4, 9.7], "range_without_RPBE": [2.8, 2.4, 2.1]}}}, "in_rev-vdW-DF2": {"apart": {"CH3CH(CH3)OH*": "O to 1 Ni", "CH3CH(CH3)O*": "O to 3 Ni", "H*": "H to 3 Ni"}, "along_the_path": {"before": {"eV_against_the_top_on_the_structures_mesh": -0.81, "parting_O11–H12_Å": 0.98, "bonded": "O to 1 Ni"}, "top": {"eV_against_the_top_on_the_structures_mesh": 0.0, "parting_O11–H12_Å": 1.26, "bonded": "O to 3 Ni"}, "after": {"eV_against_the_top_on_the_structures_mesh": -1.46, "parting_O11–H12_Å": 2.71, "bonded": "O to 3 Ni; H to 3 Ni"}}, "at_the_top": {"bonds_to_the_slab_Å": {"O11–Ni(s)": [2.15, 2.15, 2.19]}, "own_bonds_Å": {"C1–C5": 1.52, "C5–C7": 1.52, "C5–O11": 1.47}, "bader_charge_e": -0.25, "bader_charges_e": {"C1": 0.02, "C5": 0.42, "C7": 0.02, "O11": -1.0}, "work_function_eV": {"clean": 5.33, "with_it": 4.34}, "d_band_centre_of_the_bonded_atoms_when_clean_eV": -1.46, "moment_of_the_cell_μB": {"clean": 41.45, "with_it": 41.23}, "largest_move_of_a_slab_atom_Å": 0.1, "wavenumbers_cm-1": "1206i 43 48 59 122 139 212 228 269 382 405 480 511 766 878 908 916 1064 1121 1134 1185 1301 1312 1350 1365 1423 1424 1435 1447 2924 2931 2936 2998 3005 3011 3014", "structure_Å": "C1 0.00 0.00 3.46; H2 0.89 0.48 3.03; H3 -0.03 -1.04 3.11; H4 0.09 0.00 4.55; C5 -1.25 0.75 3.04; H6 -2.15 0.24 3.43; C7 -1.25 2.21 3.44; H8 -0.38 2.73 3.01; H9 -2.16 2.72 3.08; H10 -1.21 2.31 4.54; O11 -1.36 0.68 1.57; H12 -2.40 0.09 1.16; Ni(s) -1.19 -0.77 0.00; Ni(s) -2.53 1.54 0.00; Ni(s) 0.01 1.47 0.06"}}, "notes": ["No barrier was sought between the gas and its adsorbed state."], "run_times": ["a search for a fragment's poses with the learned potential PET-MAD (76 atoms): 478 s on 16 vCPUs (AMD EPYC).", "a search for a step's saddles with the learned potential PET-MAD (76 atoms): 1,793 s on 16 vCPUs (AMD EPYC).", "rev-vdW-DF2 search for a saddle and its ends in our DFT code, with the learned potential PET-MAD choosing the steps, 2 runs (76 atoms): 1,235 to 4,055 s each on 16 vCPUs (AMD EPYC).", "rev-vdW-DF2 relaxation of a slab in our DFT code (64 atoms): 78 s on 16 vCPUs (AMD EPYC).", "rev-vdW-DF2 single point on a slab in our DFT code, with a search for lower electronic states, 3 runs (64 to 76 atoms): 123 to 237 s each on 16 vCPUs (AMD EPYC).", "r²SCAN+rVV10 single point on a slab in our DFT code, with a search for lower electronic states, 2 runs (64 to 76 atoms): 859 to 914 s each on 16 vCPUs (AMD EPYC, Intel Xeon).", "optB88-vdW single point on a slab in our DFT code, with a search for lower electronic states, 2 runs (64 to 76 atoms): 463 to 647 s each on 16 vCPUs (Intel Xeon).", "RPBE single point on a slab in our DFT code, with a search for lower electronic states, 2 runs (64 to 76 atoms): 156 to 187 s each on 16 vCPUs (AMD EPYC, Intel Xeon).", "searches for saddles and their ends with a learned potential, and not DFT (76 atoms): 20 s on one shared H100.", "rev-vdW-DF2 force constants of an adsorbate by finite differences in our DFT code, 2 runs (76 atoms): 851 to 1,178 s each on 16 vCPUs (AMD EPYC)."]}